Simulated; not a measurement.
{"formula": "CsAgRhF6", "space_group": "P312", "property": "Bader charges", "method": {"name": "r²SCAN, with Bader's analysis of the density", "program": "our DFT code", "known_error": "In our tests on over 100 crystals, our DFT code's and VASP's mean charges of an element differed by 0.01 e in the median, and by about 0.3 e at most, in perchlorates, where our DFT code's match a calculation with all the electrons."}, "notes": ["A Bader charge is not an oxidation state: in a salt it's usually smaller, and in an alloy it also counts how the atoms share the space.", "Our own script averages the atoms' charges, and gives any maximum of the density on a bond between two like atoms of a non-metal or metalloid to those atoms.", "The remaining notes are on the crystal's structure and ground state.", "r²SCAN can choose the wrong magnetic order, or give one to a crystal that really has none."], "caution": "Some of these results are doubtful; see the notes after them.", "structure": {"cell": {"a": 5.955, "c": 6.086}, "sites": [["Cs", "1a", 0, 0, 0], ["Ag", "1d", "1/3", "2/3", 0.5], ["Rh", "1f", "2/3", "1/3", 0.5], ["F", "6l", 0.4044, 0.0599, 0.6773]], "relaxed_in": "r²SCAN", "starting_structure": "a calculated one from the Alexandria database"}, "values": {"mean_charges_e": null}, "ground_state": {"method": "r²SCAN", "program": "our DFT code", "energy_above_hull_meV_per_atom": 33, "magnetic_order": "antiferromagnetic", "kind_of_order_is_decided_in_this_method": false}, "notes_on_the_results": {"notes": ["A run for this analysis departs from the ground state's: a moment differs by 0.55 μB. So one of the two isn't converged, or they are in different states. For that reason its figures, which follow, don't count as the crystal's values.", "Bader charges, in e, as each element's mean: Cs +0.96, Ag +0.91, Rh +1.94 and F −0.63.", "The atoms' regions have mean volumes, in Å³, of: Cs 37.8, Ag 20.9, Rh 10.8 and F 16.1. They leave out 11% of the cell, where the density is under 0.001 electrons per bohr³.", "The remaining notes are on the crystal's structure and ground state.", "Another structure of this formula, one built by analogy with a form of CsAgGaF₆, in space group Pnma, lies 29 meV per atom below the crystal.", "The magnetic order is undecided, since the states that were compared may fill their orbitals differently.", "In its magnetic order, a distortion strains the crystal by up to 0.6% and shifts atoms by up to 0.02 Å, which is averaged out in the structure that is given.", "Without a U, the gap in r²SCAN of a compound with moments on an open d shell can be several times too narrow.", "The ground state leaves out spin–orbit coupling, which is strong on Rh, and can change or remove the moments, and with them the order and any gap."]}, "run_times": {"this_property": ["Our DFT code, r²SCAN single point with Bader charges (18 atoms, 120 k-points, spin-polarised): 4.2 min on 16 vCPUs (Intel Xeon)."]}}